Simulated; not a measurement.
{"formula": "Ba3P2S8", "space_group": "P-3m1", "property": "Seebeck coefficient against doping and temperature", "of": {"carriers": "electrons"}, "method": {"name": "Boltzmann equation at a constant relaxation time, on r²SCAN's bands with spin–orbit coupling and without rVV10", "program": "The DFT code and BoltzTraP2 26.3.1", "known_error": "In our only tests with gaps over 1 eV in r²SCAN, on three oxides and TiCoSb, whose gaps reach 2.2 eV, it fell short of all 14 measured coefficients, typically by a third. Our checks add no k-points between the lines that a note describes, so a value can occasionally be off by several times what they show, above all where many bands cross near an edge, as in a supercell."}, "notes": ["Each mass is that of one parabolic band with as many electrons and the same conductivity or Seebeck coefficient.", "The values without an axis are for grains of all orientations side by side.", "While one sign of carrier conducts, the coefficient depends on how the relaxation time changes with energy, and not on its length. The second set of values has scattering in proportion to the density of states, which in doped crystals missed measurements by more, nearly always falling short, and sometimes had the wrong sign.", "Doping only moves the Fermi level in the static crystal's bands, which is crude at 10²¹ per cm³. Phonon drag and polarons are left out, and whether the crystal can be so doped or so heated isn't calculated.", "The remaining notes are on the crystal's structure and ground state.", "The gap in r²SCAN+rVV10 is typically 20 to 30% too narrow, by our tests."], "values": {"net_doping_per_cm3": [1e+18, 1e+19, 1e+20, 1e+21], "seebeck_coefficient_microvolt_per_K": {"300 K": [-407, -218, -87, -19], "600 K": [-515, -320, -149, -42], "900 K": [-576, -379, -194, -65]}, "seebeck_coefficient_with_scattering_by_density_of_states_microvolt_per_K": {"300 K": [-350, -162, -28, 7], "600 K": [-442, -247, -86, 1], "900 K": [-502, -306, -130, -10]}, "seebeck_coefficient_by_axis_microvolt_per_K": {"a": {"300 K": [-412, -223, -94, -19], "600 K": [-524, -329, -157, -40], "900 K": [-584, -387, -200, -61]}, "c": {"300 K": [-389, -197, -39, -35], "600 K": [-465, -269, -88, -85], "900 K": [-517, -320, -135, -126]}}, "conductivity_over_relaxation_time_1e18_per_ohm_m_s": {"300 K": [0.055, 0.54, 4.7, 27], "600 K": [0.048, 0.48, 4.3, 26], "900 K": [0.042, 0.42, 3.9, 26]}, "conductivity_over_relaxation_time_by_axis_1e18_per_ohm_m_s": {"a": {"300 K": [0.066, 0.65, 6.1, 38], "600 K": [0.061, 0.61, 5.7, 38], "900 K": [0.056, 0.56, 5.3, 37]}, "c": {"300 K": [0.033, 0.32, 1.9, 3.1], "600 K": [0.022, 0.21, 1.4, 3.7], "900 K": [0.015, 0.15, 1.1, 4.5]}}, "fermi_level_above_the_conduction_band_bottom_eV": {"300 K": [-0.06, 0.01, 0.13, 0.46], "600 K": [-0.17, -0.05, 0.1, 0.45], "900 K": [-0.32, -0.14, 0.06, 0.44]}, "conductivity_mass_in_electron_masses": {"300 K": [0.51, 0.52, 0.6, 1.1], "600 K": [0.58, 0.59, 0.66, 1.1], "900 K": [0.67, 0.67, 0.72, 1.1]}, "seebeck_mass_in_electron_masses": {"300 K": [0.51, 0.52, 0.65, 0.64], "600 K": [0.59, 0.6, 0.65, 0.7], "900 K": [0.63, 0.63, 0.66, 0.74]}, "highest_power_factor_over_relaxation_time_1e10_W_per_m_K2_s": {"300 K": 3.5, "600 K": 9.6, "900 K": 15}, "doping_at_that_power_factor_per_cm3": {"300 K": 1e+20, "600 K": 1e+20, "900 K": 2e+20}, "seebeck_coefficient_at_that_power_factor_microvolt_per_K": {"300 K": -80, "600 K": -137, "900 K": -153}, "with_a_coefficient_of_at_least_100_microvolt_per_K": {"highest_power_factor_over_relaxation_time_1e10_W_per_m_K2_s": {"300 K": 3.4}, "doping_at_that_power_factor_per_cm3": {"300 K": 7e+19}, "seebeck_coefficient_at_that_power_factor_microvolt_per_K": {"300 K": -101}}, "gap_of_these_bands_eV": 2.32}, "structure": {"cell": {"a": 6.623, "c": 8.668}, "sites": [["Ba", "1a", 0, 0, 0], ["Ba", "2d", "1/3", "2/3", 0.3688], ["P", "2d", "1/3", "2/3", 0.7828], ["S", "2d", "1/3", "2/3", 0.0149], ["S", "6i", 0.1689, 0.8311, 0.692]], "relaxed_in": "r²SCAN+rVV10", "starting_structure": "a calculated one from the Materials Project"}, "ground_state": {"method": "r²SCAN+rVV10", "program": "dft", "energy_above_hull_meV_per_atom": 0, "magnetic_order": "none"}, "notes_on_the_results": {"notes": ["The bands have a gap of 2.32 eV, against a gap of 2.32 eV without spin–orbit coupling.", "Within 0.3 eV of their bottom, the conduction bands have minima at A (one valley). Valleys with a barrier of under 15 meV between them count as one. Where two bands cross, the interpolation can make the crossing look like a valley.", "The sums count the calculated bands' states within 1.2 eV of the band edges, with BoltzTraP2's limit on the Fermi function's argument (fd._FD_XMAX) set to 60. For the second set, our script finds the mean squared velocity at each energy in bins of 0.005 meV, on up to eight randomly shifted k-meshes.", "BoltzTraP2 interpolated the bands from 221 k-points that symmetry leaves distinct, and misses further points near the edges by about 1 meV. The crystal's lattice planes lie up to 8.7 Å apart, so each k-point near a band edge was put on a line of 16 across the zone, at right angles to those planes. As a check, the sums were repeated with lines of half as many, and with a Fourier series that is smoother from one line to the next, each time with other random shifts. That changes the given tables of Seebeck coefficients and conductivities by 2% or less, with a coefficient's size taken as at least 86 μV/K and at most 500.", "The highest power factor is sought among the dopings of 10¹⁷ to 10²¹ per cm³ that give the coefficient the carriers' own sign, and leave the Fermi level within 0.5 eV of the gap. At 300 K its coefficient is under 100 μV/K in size, so the carriers' own conduction of heat would leave a poor thermoelectric."]}, "run_times": {"this_property": ["r²SCAN single point, 2 runs (13 atoms): 6 s (36 k-points) and 9 s (144 k-points) on 4 vCPUs (AMD EPYC).", "r²SCAN single point with band energies, 2 runs (13 atoms, 36 k-points): 7 s (bands at 12 k-points) and 13 s (bands at 46 k-points) on 4 vCPUs (AMD EPYC).", "r²SCAN+SOC single point with band energies, 4 runs (13 atoms, 36 k-points): from 11 s (bands at 18 k-points) to 67 s (bands at 141 k-points) on 16 vCPUs, summing to 2.0 min.", "BoltzTraP2, band interpolation and Boltzmann transport, 3 runs (13 atoms, 10 bands): from 19 s to 21 s (both of those: 221 irreducible k-points) on 4 vCPUs (AMD EPYC), summing to 60 s.", "BoltzTraP2, band interpolation and search for valleys (13 atoms, 10 bands, 86 irreducible k-points): 2 s on 4 vCPUs (AMD EPYC).", "Together these used 39 vCPU-minutes."]}}